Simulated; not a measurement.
{"formula": "La2PbSe", "space_group": "I4_1/amd", "property": "Bader charges", "method": {"name": "r²SCAN+rVV10, with Bader's analysis of the density", "program": "our DFT code", "known_error": "In our tests on over 100 crystals, our DFT code's and VASP's mean charges of an element differed by 0.01 e in the median, and by about 0.3 e at most, in perchlorates, where our DFT code's match a calculation with all the electrons."}, "notes": ["A Bader charge is not an oxidation state: in a salt it's usually smaller, and in an alloy it also counts how the atoms share the space.", "Our own script averages the atoms' charges, and gives any maximum of the density on a bond between two like atoms of a non-metal or metalloid to those atoms.", "Electrons between the atoms, as in an electride, count as an atom's unless the density has a maximum there.", "The values leave out spin–orbit coupling."], "structure": {"origin_choice": 2, "cell": {"a": 6.372, "c": 12.726}, "sites": [["La", "8e", 0, 0.25, 0.1303], ["Pb", "4a", 0, 0.75, 0.125], ["Se", "4b", 0, 0.25, 0.375]], "relaxed_in": "r²SCAN+rVV10", "starting_structure": "a calculated one from the Alexandria database"}, "values": {"mean_charges_e": {"La": 1.55, "Pb": -1.69, "Se": -1.42}, "mean_basin_volumes_Å3": {"La": 24.6, "Pb": 44.3, "Se": 35.6}}, "ground_state": {"method": "r²SCAN+rVV10", "program": "our DFT code", "energy_above_hull_meV_per_atom": 2, "magnetic_order": "none"}, "run_times": {"this_property": ["Our DFT code, r²SCAN+rVV10 single point with Bader charges (8 atoms, 392 k-points): 57 s on 4 vCPUs (Intel Xeon)."]}}